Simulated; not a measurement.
{"formula": "C12H6CdF2N2O4", "space_group": "C2/c", "property": "band gap under pressure", "method": {"name": "r²SCAN+rVV10, from cells of slightly less and more volume with the shape and atoms relaxed, at 0 K", "program": "dft", "known_error": "In our tests of r²SCAN on nine mostly stiff crystals without moments, the gap's dE/d ln V was on average 1.0 eV from the measured one and its dE/dP 7 meV per GPa, though a soft crystal's error per GPa can be many times that."}, "notes": ["The remaining notes are on the crystal's structure and ground state.", "The gap in r²SCAN+rVV10 is typically 20 to 30% too narrow, by our tests."], "caution": "Some of these results are doubtful; see the notes after them.", "values": {"gap_slope_with_pressure_meV_per_GPa": -49.0, "gap_slope_with_log_volume_eV": 0.93, "least_direct_gap_slope_with_log_volume_eV": 0.57, "hydrostatic_bulk_modulus_GPa": 19.0}, "structure": {"cell": {"a": 15.436, "b": 8.764, "c": 8.989, "beta": 114.13}, "sites": [["Cd", "4e", 0, 0.118, 0.25], ["C", "8f", 0.0718, 0.3129, 0.0118], ["C", "8f", 0.1343, 0.3864, 0.9611], ["C", "8f", 0.1412, 0.1213, 0.6558], ["C", "8f", 0.1915, 0.2829, 0.2677], ["C", "8f", 0.2278, 0.4103, 0.0649], ["C", "8f", 0.2428, 0.1427, 0.7759], ["O", "8f", 0.0831, 0.0817, 0.713], ["O", "8f", 0.1228, 0.1486, 0.508], ["N", "8f", 0.1009, 0.2614, 0.1644], ["H", "8f", -0.0008, 0.292, 0.9282], ["H", "8f", 0.2109, 0.2384, 0.3889], ["H", "8f", 0.2226, 0.0333, 0.9744], ["F", "8f", 0.1028, 0.4316, 0.8051]], "relaxed_in": "r²SCAN+rVV10", "starting_structure": "a measured one from the Crystallography Open Database"}, "ground_state": {"method": "r²SCAN+rVV10", "program": "dft", "energy_above_hull_meV_per_atom": 282, "band_gap_eV": 3.44, "magnetic_order": "none"}, "notes_on_the_results": {"notes": ["With 2% less and more volume (steps of 0.02 in ln V), and the shape and atoms relaxed, the pressure changes by +0.42 and −0.34 GPa, which is a bulk modulus of 19.0 GPa. Each 1% of volume changes a by −0.15%, b by 0.89% and c by 0.25%, and the angles too.", "The r²SCAN+rVV10 gap changes by −18 meV when squeezed and by +19 meV when stretched, so dE/d ln V is 0.93 eV and dE/dP is −49.0 meV per GPa.", "The least direct gap changes by −11 meV when squeezed and by +12 meV when stretched, so its dE/d ln V is 0.57 eV and its dE/dP is −29.9 meV per GPa.", "In this method a strain lowers the structure's energy, so it is mechanically unstable, and these results are for it with its symmetry kept.", "A slope of under 1 eV in the volume is within the method's error, so even its sign is unsure.", "The remaining notes are on the crystal's structure and ground state.", "Its volume ends 6% smaller and its cell's b ends 7% shorter than in the measured structure from which it began."]}, "run_times": {"this_property": ["r²SCAN+rVV10 relaxation in a fixed cell, 9 runs (54 atoms, 72 k-points): from 47 s (5 steps) to 2.0 min (7 steps) on 16 vCPUs (Intel Xeon), summing to 11 min.", "r²SCAN+rVV10 single point with band energies, 3 runs (54 atoms, bands at 41 k-points): from 21 s (3×3×3 k-mesh) to 33 s (24 k-points) on 16 vCPUs (Intel Xeon), summing to 81 s.", "Together these used 3.3 vCPU-hours."]}}